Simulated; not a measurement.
{"formula": "Sr2CeBiO6", "space_group": "P2_1/c", "property": "optical response and colour of a metal", "method": {"name": "r²SCAN", "program": "dft", "known_error": "In our tests on 21 metals, its reflectance near 633 nm missed the measured one by 4 percentage points in the median, but by 19 to 28 in copper, TiN and AuAl₂, and in an earlier test by 38 in VN."}, "notes": ["The spectrum is that of independent particles, without local fields or spin–orbit coupling. The free electrons' damping isn't calculated, but taken as 0.1 eV. The transitions between bands are smeared by 0.1 eV, and their lifetimes, which would smooth peaks and dips, are left out.", "A reflectance is a flat surface's at normal incidence, and the colour is that of its mirror reflection in daylight. They and ε are means over polarisations. The film is free-standing and has that mean ε, and the sunlight is AM1.5G. The sphere is far smaller than the wavelength, and a value for a range is a mean over photon energy. The dip is the lowest clear local minimum from 390 to 750 nm, and its place is only rough.", "Correlation, which makes the electrons of a narrow f band heavier, is left out, so the real plasma energies are probably lower. r²SCAN misplaces the f levels of Ce, so the transitions from or to them are unreliable.", "The lowest plasmon is taken as the first energy at which ε₁ rises through zero with an ε₂ under 2, or under 5 if that zero is sharp. The strongest peak of energy loss can lie far higher.", "The remaining notes are on the crystal's structure and ground state.", "r²SCAN leaves the 4f electron of trivalent Ce at the Fermi level, which can make an insulator a metal. A partly filled 4f shell has several states in r²SCAN, and a calculation can end in one that is up to 0.1 eV per atom above the lowest."], "caution": "The crystal's structure or ground state is in some doubt; see the notes after the results.", "structure": {"cell": {"a": 5.982, "b": 6.157, "c": 10.423, "beta": 124.86}, "sites": [["Sr", "4e", 0.264, 0.0496, 0.7502], ["Ce", "2a", 0, 0, 0], ["Bi", "2d", 0.5, 0, 0.5], ["O", "4e", 0.1452, 0.0418, 0.2505], ["O", "4e", 0.2573, 0.7031, 0.0562], ["O", "4e", 0.3555, 0.2023, 0.0556]], "relaxed_in": "r²SCAN", "starting_structure": "a calculated one from the Materials Project"}, "values": {"unscreened_plasma_energy_of_free_electrons_eV": 1.52, "least_unscreened_plasma_energy_over_polarisations_eV": 1.42, "polarisation_of_plasmon_and_onset": "in the direction in which the crystal conducts best", "lowest_plasmon_eV": 0.64, "interband_onset_eV": 1.38, "width_of_clear_window_above_plasmon_eV": 0.74, "reflectance_percent": {"450 nm": 12, "550 nm": 11, "633 nm": 26, "650 nm": 27}, "permittivity_at_633_nm": {"ε1": 3.1, "ε2": 5.7}, "dip_in_reflectance": {"wavelength_nm": 560, "reflectance_percent": 10}, "interband_ε2": {"0.5 eV": 0.0, "0.75 eV": 0.0, "1 eV": 0.01, "1.25 eV": 0.18, "1.5 eV": 2.2, "2 eV": 5.2, "3 eV": 0.93, "5 eV": 4.6}, "colour_CIELAB": {"L*": 45, "a*": 15, "b*": 6, "C*": 16}, "sunlight_absorbed_by_an_opaque_piece_percent": 81, "daylight_through_a_10_nm_film_percent": 76, "width_of_hyperbolic_range_eV": 0.0, "absorption_of_a_small_sphere_in_water_um2_per_um3": {"400 to 700 nm": 10, "700 to 1350 nm": 2.0}, "mean_interband_ε2_from_800_to_2500_nm": 0.39}, "ground_state": {"method": "r²SCAN", "program": "dft", "energy_above_hull_meV_per_atom": 50, "magnetic_order": "none"}, "notes_on_the_results": {"notes": ["The free electrons' plasma energy is 1.52 eV (1.6 along b, 1.5 at 61° from c and 1.4 at 27° from a). The plasmon is given for light polarised in the direction in which the crystal conducts best. With the transitions between bands, the lowest plasmon lies at 0.64 eV, where that polarisation's ε₁ rises through zero and ε₂, with the free electrons' part, is 0.99.", "Up to 8 eV, the mean ε₂ of the transitions between bands has local peaks of 6.6 at 1.8 eV, 4.6 at 4.9 eV and 5.9 at 7.3 eV. For light polarised in the direction in which the crystal conducts best, the ε₂ of the transitions between bands first reaches 1 at 1.38 eV. It stays under 1 from the plasmon up to 1.38 eV, which is a clear window of 0.74 eV.", "At 633 nm, depending on the polarisation, the reflectance runs from 25 to 27%, a contrast of 2 points.", "Between 0.5 and 5 eV, a small sphere of it in water absorbs with its most prominent peak at 2.08 eV, where its cross-section for each volume is 20 μm² per μm³ and ε is 1.3 + 3.7i for the polarisation that absorbs most. By 5 eV that cross-section has risen further, to 40. The sphere's plasmon needs ε₁ near −3.5 and a small ε₂.", "From 0.56 eV to 0.63 eV, ε₁ is negative for one polarisation and positive for another. But to count as hyperbolic it has to be larger in size than ε₂ in both, and no such range is 0.05 eV wide. Within that stretch it comes nearest at 0.59 eV, where ε is −1.1 + 1.2i along b and 0.73 + 0.96i at 22° from a.", "The remaining notes are on the crystal's structure and ground state.", "Learned potentials relaxed some other structures of this formula and put them higher, and DFT didn't calculate them, so one may still be lower.", "By the formula's charges, its Bi has a partly filled s shell, so in the real crystal those ions may split into two valences and open a gap. In our tests BaBiO₃, SrBiO₃ and BiO₂ were metals with one Bi site, but had gaps in lower forms with two."]}, "run_times": {"this_property": ["r²SCAN single point with independent-particle optics (20 atoms, 200 k-points, 100-point k-mesh for the optics, 223 bands, k·p interpolation between the k-points): 96 s on 16 vCPUs (Intel Xeon)."]}}